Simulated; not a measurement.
{"formula": "NaIn", "space_group": "Fd-3m", "property": "surface energy and work function", "of": {"face": "(1 0 0)", "termination": "half a plane of NaIn, with NaIn at 1.83 Å beneath it as cut"}, "method": {"name": "r²SCAN on a slab", "program": "dft", "known_error": "In our r²SCAN tests, work functions were 0.2 eV too low on average and up to 0.7 (37 faces of 16 crystals), and five elements' mean surface energies within 21% of measurement; compounds' are untested."}, "notes": ["The surface stress is rough: in our test on one face of a metal, it went from 0.8 to 1.9 N/m with the mesh and the thickness.", "The cut leaves half of one plane on each side, and a face that ends in a whole plane can have very different values.", "The cut breaks 37.3 Na–In (3.17 to 3.66 Å), 7.5 In–In (3.17 Å) and 7.5 Na–Na (3.17 Å) bonds per nm², for the two new faces together.", "The slab is bare and stoichiometric. A learned potential (PET-OMat) chose its cut and starting positions, from which r²SCAN relaxed it. A reconstruction may have been missed, and no other thickness was tried."], "caution": "The crystal's structure or ground state is in some doubt; see the notes after the results.", "values": {"surface_energy_J_per_m2": 0.59, "work_function_eV": 3.15, "tensile_surface_stress_averaged_over_directions_N_per_m": 0.7, "outer_atoms_move_out_from_slab_middle_A": {"Na": 0.27, "In": -0.2}}, "structure": {"origin_choice": 2, "cell": {"a": 7.322}, "sites": [["Na", "8a", 0.125, 0.125, 0.125], ["In", "8b", 0.375, 0.375, 0.375]], "relaxed_in": "r²SCAN", "starting_structure": "a measured one from the Crystallography Open Database", "slab": {"atoms": 32, "thickness_A": 14.6, "surface_cell": {"a": 7.32, "b": 7.32, "gamma": 90.0}}}, "ground_state": {"method": "r²SCAN", "program": "dft", "energy_above_hull_meV_per_atom": 0, "magnetic_order": "none"}, "notes_on_the_results": {"notes": ["Another cut of this face gives 0.53 J/m².", "The remaining notes are on the crystal's structure and ground state.", "Learned potentials relaxed some other structures of this formula and put them higher, and DFT didn't calculate them, so one may still be lower."]}, "run_times": {"this_property": ["The learned potential PET-OMat, first guess at the structure, which DFT may not use (4 atoms): 7 s on 4 vCPUs (Intel Xeon).", "The learned potential PET-OMat, screening and relaxations of candidate slabs, 3 runs (at most 112 atoms): from 32 s (1 face) to 89 s (8 faces) on 16 vCPUs, summing to 2.7 min.", "r²SCAN relaxation in a fixed cell (16 atoms, 49 k-points, cell with vacuum, 5 steps): 14 s on 4 vCPUs (AMD EPYC).", "r²SCAN relaxation in a fixed cell, 3 runs (cell with vacuum): from 13 s (16 atoms, 49 k-points, 4 steps) to 40 s (32 atoms, 25 k-points, 5 steps) on 16 vCPUs (AMD EPYC), summing to 71 s.", "r²SCAN single point, 5 runs: from 15 s (16 atoms, 121 k-points, cell with vacuum) to 54 s (8 atoms, 1,152 k-points) on 4 vCPUs, summing to 2.8 min.", "r²SCAN single point, 3 runs (cell with vacuum): from 13 s (16 atoms, 121 k-points) to 54 s (32 atoms, 64 k-points) on 16 vCPUs (AMD EPYC), summing to 93 s.", "Together these used 99 vCPU-minutes.", "These runs were for 4 cuts of its faces together."]}}